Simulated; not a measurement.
{"formula": "MgFe2O(PO4)2", "space_group": "Pnma", "property": "band gap", "method": {"name": "HSE06, without phonons or spin–orbit coupling", "program": "dft", "known_error": "In our tests on 44 magnetic insulators of 3d metals, HSE06 missed the measured gap, mostly an edge of absorption, by 0.7 eV on average, and was usually too wide."}, "notes": ["The least direct gap is taken within one spin.", "HSE06's band edges were sought on its k-mesh, at points where the ground state's bands lie at or near their edges, and where its own levels pointed to a narrower gap. So a place that symmetry doesn't fix is usually taken from those bands, and is only rough.", "Excitations within a partly filled d shell can absorb light far below this gap.", "Coordinates of k are in the reciprocal axes of the conventional cell.", "The remaining notes are on the crystal's structure and ground state.", "A non-collinear magnetic order, of which none was calculated, may be lower.", "r²SCAN+U can choose the wrong magnetic order, or give one to a crystal that really has none."], "values": {"band_gap_eV": 3.29, "gap_type": "indirect, but nearly direct", "valence_top_at": "near k = (0.5, 0.38, 0)", "conduction_bottom_at": "Γ", "least_direct_gap_eV": 3.3, "least_direct_gap_at": "Γ", "sizes_of_the_largest_moments_within_atomic_spheres_μB": {"Fe": 4.04, "O": 0.11}}, "structure": {"cell": {"a": 14.08, "b": 6.247, "c": 7.242}, "sites": [["Mg", "4c", 0.2234, 0.25, 0.0729], ["Fe", "4a", 0, 0, 0], ["Fe", "4c", 0.1187, 0.25, 0.6408], ["P", "4c", 0.3066, 0.25, 0.6159], ["P", "4c", 0.4239, 0.25, 0.1319], ["O", "4c", 0.0004, 0.25, 0.5119], ["O", "4c", 0.0537, 0.25, 0.8708], ["O", "4c", 0.2353, 0.25, 0.4559], ["O", "4c", 0.2468, 0.25, 0.7953], ["O", "4c", 0.4718, 0.25, 0.3248], ["O", "8d", 0.1342, 0.5398, 0.1098], ["O", "8d", 0.145, 0.5615, 0.618]], "relaxed_in": "r²SCAN+U (U = 2.5 eV on Fe)", "starting_structure": "a calculated one from the Materials Project"}, "ground_state": {"method": "r²SCAN+U", "program": "dft", "energy_above_hull_meV_per_atom": 41, "band_gap_eV": 2.3, "magnetic_order": "ferrimagnetic"}, "notes_on_the_results": {"notes": ["Both edges belong to the spin of the negative moments."]}, "run_times": {"this_property": ["HSE06 single point with band energies (56 atoms, 18 k-points, bands at 9 k-points, spin-polarised): 2.8 min on 32 vCPUs (AMD EPYC)."]}}